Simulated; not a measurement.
{"formula": "AgAuS2", "space_group": "C2/m", "property": "band gap", "method": {"name": "HSE06, without phonons or spin–orbit coupling, but for the values that name the coupling", "program": "dft", "known_error": "In our tests on 80 compounds of Cu or Ag, HSE06 missed the measured gap by 0.35 eV on average, and was usually too narrow."}, "notes": ["HSE06's band edges were sought on its k-mesh, at points where the ground state's bands lie at or near their edges, and where its own levels pointed to a narrower gap. So a place that symmetry doesn't fix is usually taken from those bands, and is only rough.", "The change that spin–orbit coupling makes to the gap is from HSE06 made self-consistent with it.", "Coordinates of k are in the reciprocal axes of the conventional cell.", "The remaining notes are on the crystal's structure and ground state.", "r²SCAN+rVV10 puts Cu's and Ag's filled d levels too high, so such a compound's gap is typically 0.6 to 1.1 eV too narrow, and can close."], "caution": "The crystal's structure or ground state is in some doubt; see the notes after the results.", "structure": {"cell": {"a": 7.522, "b": 3.524, "c": 6.596, "beta": 113.67}, "sites": [["Ag", "2a", 0, 0, 0], ["Au", "2d", 0, 0.5, 0.5], ["S", "4i", 0.164, 0, 0.7462]], "relaxed_in": "r²SCAN+rVV10", "starting_structure": "a calculated one from the Alexandria database"}, "values": {"band_gap_eV": 0.17, "gap_type": "indirect", "valence_top_at": "near k = (0.03, 0, 0.1)", "conduction_bottom_at": "near k = (1, 0.28, 0)", "least_direct_gap_eV": 1.29, "least_direct_gap_at": "near k = (1, 0.25, 0)", "band_gap_with_spin_orbit_eV": 0.25, "least_direct_gap_with_spin_orbit_eV": 1.4}, "ground_state": {"method": "r²SCAN+rVV10", "program": "dft", "energy_above_hull_meV_per_atom": 5, "band_gap_eV": 0.0, "band_gap_with_spin_orbit_eV": 0.0, "magnetic_order": "none"}, "notes_on_the_results": {"notes": ["The remaining notes are on the crystal's structure and ground state.", "The crystal's strongest bonds, judged by their lengths, formed layers before its relaxation, and now form a three-dimensional network.", "The crystal lies 5 meV per atom above another structure of this formula, one built by analogy with a form of NaAuSe₂, in space group P2_1/c."]}, "run_times": {"this_property": ["HSE06 single point with band energies (4 atoms, 192 k-points, bands at 9 k-points): 18 s on 16 vCPUs (AMD EPYC).", "HSE06 single point (4 atoms, 192 k-points): 50 s on 16 vCPUs (AMD EPYC).", "HSE06+SOC single point with band energies (4 atoms, 192 k-points, bands at 2 k-points): 93 s on 16 vCPUs (AMD EPYC).", "Together these used 43 vCPU-minutes."]}}